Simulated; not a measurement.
{"formula": "Ti2NbSb", "space_group": "P4/mmm", "property": "magnetic ground state among collinear orders", "method": {"name": "r²SCAN", "program": "dft", "known_error": "On metals with no moment on V to Ni or in an f shell in our tests, it told rightly whether a magnet has a net moment or is an antiferromagnet in 4 of 7, gave moments to 7 of 18 that have no magnetic order, and made weak magnets' moments several times too large. Its competing phases and elements may have used any of our builds. Put on one zero, their energies agreed within 0.13 meV per atom in nine of ten, but about one magnetic run in fifty ended in another state."}, "notes": ["The moments are spins alone, and a site's is that within a sphere whose radius is about 0.4 of its atom's shortest bond.", "The values with spin–orbit coupling rest on a further run, with no atom moved and the spins started along c. All the others leave it out.", "The polarisation is averaged over about 0.1 eV."], "caution": "Some of these results are doubtful; see the notes after them.", "values": {"magnetic_order": "ferromagnetic", "kind_of_order_is_decided_in_this_method": false, "net_moment_μB_per_formula_unit": 0.23, "magnetisation_T": 0.037, "site_moments_μB": {"Ti": 0.1}, "spin_polarisation_at_fermi_level_percent": 21, "with_spin_orbit": {"net_spin_moment_μB_per_formula_unit": 0.2}, "without_it_on_the_same_k_points": {"net_spin_moment_μB_per_formula_unit": 0.2}, "list_of_orders": [{"order": "parallel spins", "energy_meV_per_magnetic_atom": -1.5}, {"order": "no moments", "energy_meV_per_magnetic_atom": 0}]}, "structure": {"cell": {"a": 3.483, "c": 5.973}, "sites": [["Ti", "2g", 0, 0, 0.2438], ["Nb", "1c", 0.5, 0.5, 0], ["Sb", "1d", 0.5, 0.5, 0.5]], "relaxed_in": "r²SCAN", "starting_structure": "a calculated one from the Open Quantum Materials Database"}, "ground_state": {"method": "r²SCAN", "program": "dft", "energy_above_hull_meV_per_atom": 22}, "notes_on_the_results": {"notes": ["By their coarse meshes of k-points, the list's energies can be several meV off.", "Another structure of this formula, one from OQMD in space group Ama2, lies 17 meV per atom below the crystal.", "The magnetic order is undecided, since the lowest states are too close to rank with confidence. The values are for one of them. DFT often gives a metal weak moments that the real one lacks, so this one's may not be real.", "This is the lowest state found from eight collinear starts. The list's distances and energies, per Ti, are from rougher runs with fewer k-points, on the structure relaxed from parallel spins. With the two compared states relaxed and with the full k-points, the best other state lies 0.6 meV per Ti higher."]}}